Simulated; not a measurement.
{"formula": "Cs2CuBr4", "space_group": "Pnma", "property": "infrared spectrum", "method": {"name": "r²SCAN+rVV10, from the harmonic vibrations at Γ and the Born charges, with those charges from Berry phases, and with the electronic permittivity in HSE06", "program": "dft", "known_error": "In our tests of r²SCAN on 200 measured infrared and Raman lines of 41 crystals, half of the frequencies were within 1.6% and nine in ten within 7%, soft ones worst, but no intensity was compared with a measurement; none of those tests was on a magnet."}, "notes": ["In our tests HSE06's electronic permittivity was 5% below the measured one in MnO, and 7 to 25% below PBEsol+U's in four oxides.", "By symmetry, the optical modes are 13Ag + 8B1g + 13B2g + 8B3g, seen in Raman spectra alone; 12B1u + 7B2u + 12B3u, seen in infrared spectra alone; and 8Au, seen in neither.", "Only a few kinds of bond are examined in naming a mode's motion, so it may also stretch others.", "The magnetic order has less symmetry than the atoms, and the modes are averaged over its domains, so any splitting that it causes is left out.", "The lines are at their harmonic, transverse frequencies. Stability away from Γ wasn't calculated. Intensities are areas, averaged over directions and for a mole of the formula as it's written. A relative one has the largest as 100, and is null where symmetry forbids the line. Brackets give the direction of the field that is absorbed. Only the main shares of the kinetic energy are given.", "The remaining notes are on the crystal's structure and ground state.", "Without a U, the gap in r²SCAN+rVV10 of a compound with moments on an open d shell can be several times too narrow.", "r²SCAN+rVV10 can choose the wrong magnetic order, or give one to a crystal that really has none."], "caution": "Some of these results are doubtful; see the notes after them.", "values": {"infrared_active_lines": 31, "strongest_line_cm-1": 236, "its_intensity_km_per_mol": 121, "total_intensity_km_per_mol": 393, "highest_polar_longitudinal_frequency_cm-1": 251, "lines": [{"frequency_cm-1": 19, "symmetry": "Au", "relative_intensity": null, "raman_active": false, "kinetic_energy": "Br 49%, Cs 49%"}, {"frequency_cm-1": 21, "symmetry": "B1g", "relative_intensity": null, "raman_active": true, "kinetic_energy": "Br 61%, Cs 26%", "motion": "shifts CuBr₄ groups"}, {"frequency_cm-1": 22, "symmetry": "Au", "relative_intensity": null, "raman_active": false, "kinetic_energy": "Br 49%, Cs 44%"}, {"frequency_cm-1": 23, "symmetry": "B3g", "relative_intensity": null, "raman_active": true, "kinetic_energy": "Br 70%, Cs 29%", "motion": "turns CuBr₄ groups"}, {"frequency_cm-1": 23, "symmetry": "B1g", "relative_intensity": null, "raman_active": true, "kinetic_energy": "Br 70%, Cs 30%", "motion": "turns CuBr₄ groups"}, {"frequency_cm-1": 25, "symmetry": "B3g", "relative_intensity": null, "raman_active": true, "kinetic_energy": "Br 67%, Cs 32%", "motion": "turns CuBr₄ groups"}, {"frequency_cm-1": 26, "symmetry": "B1u (∥ c)", "relative_intensity": 2, "raman_active": false, "kinetic_energy": "Cs 45%, Br 44%"}, {"frequency_cm-1": 28, "symmetry": "B2u (∥ b)", "relative_intensity": 0, "raman_active": false, "kinetic_energy": "Br 97%", "motion": "turns CuBr₄ groups"}, {"frequency_cm-1": 29, "symmetry": "Ag", "relative_intensity": null, "raman_active": true, "kinetic_energy": "Br 53%, Cs 43%"}, {"frequency_cm-1": 29, "symmetry": "B3u (∥ a)", "relative_intensity": 0, "raman_active": false, "kinetic_energy": "Cs 51%, Br 48%"}, {"frequency_cm-1": 30, "symmetry": "B3g", "relative_intensity": null, "raman_active": true, "kinetic_energy": "Br 65%, Cs 26%"}, {"frequency_cm-1": 33, "symmetry": "B2g", "relative_intensity": null, "raman_active": true, "kinetic_energy": "Br 47%, Cs 43%"}, {"frequency_cm-1": 36, "symmetry": "B1g", "relative_intensity": null, "raman_active": true, "kinetic_energy": "Cs 68%, Br 32%"}, {"frequency_cm-1": 37, "symmetry": "Ag", "relative_intensity": null, "raman_active": true, "kinetic_energy": "Cs 47%, Br 45%"}, {"frequency_cm-1": 37, "symmetry": "B2u (∥ b)", "relative_intensity": 11, "raman_active": false, "kinetic_energy": "Cs 76%, Br 21%"}, {"frequency_cm-1": 37, "symmetry": "B2g", "relative_intensity": null, "raman_active": true, "kinetic_energy": "Cs 55%, Br 41%"}, {"frequency_cm-1": 37, "symmetry": "Au", "relative_intensity": null, "raman_active": false, "kinetic_energy": "Cs 49%, Br 48%"}, {"frequency_cm-1": 39, "symmetry": "Au", "relative_intensity": null, "raman_active": false, "kinetic_energy": "Br 81%, Cs 16%", "motion": "turns CuBr₄ groups"}, {"frequency_cm-1": 39, "symmetry": "B3g", "relative_intensity": null, "raman_active": true, "kinetic_energy": "Cs 71%, Br 25%"}, {"frequency_cm-1": 41, "symmetry": "Ag", "relative_intensity": null, "raman_active": true, "kinetic_energy": "Cs 50%, Br 41%"}, {"frequency_cm-1": 43, "symmetry": "B2u (∥ b)", "relative_intensity": 12, "raman_active": false, "kinetic_energy": "Cs 53%, Br 46%"}, {"frequency_cm-1": 44, "symmetry": "B2g", "relative_intensity": null, "raman_active": true, "kinetic_energy": "Cs 68%, Br 24%"}, {"frequency_cm-1": 47, "symmetry": "B1g", "relative_intensity": null, "raman_active": true, "kinetic_energy": "Br 76%, Cs 22%", "motion": "turns CuBr₄ groups"}, {"frequency_cm-1": 48, "symmetry": "B3u (∥ a)", "relative_intensity": 8, "raman_active": false, "kinetic_energy": "Cs 80%, Br 20%"}, {"frequency_cm-1": 49, "symmetry": "B1u (∥ c)", "relative_intensity": 1, "raman_active": false, "kinetic_energy": "Cs 51%, Br 47%"}, {"frequency_cm-1": 50, "symmetry": "Ag", "relative_intensity": null, "raman_active": true, "kinetic_energy": "Br 56%, Cs 43%"}, {"frequency_cm-1": 52, "symmetry": "Ag", "relative_intensity": null, "raman_active": true, "kinetic_energy": "Cs 83%"}, {"frequency_cm-1": 54, "symmetry": "B1u (∥ c)", "relative_intensity": 2, "raman_active": false, "kinetic_energy": "Cs 82%"}, {"frequency_cm-1": 54, "symmetry": "B3g", "relative_intensity": null, "raman_active": true, "kinetic_energy": "Br 64%, Cs 33%"}, {"frequency_cm-1": 54, "symmetry": "Au", "relative_intensity": null, "raman_active": false, "kinetic_energy": "Br 65%, Cs 31%"}, {"frequency_cm-1": 54, "symmetry": "B2u (∥ b)", "relative_intensity": 10, "raman_active": false, "kinetic_energy": "Br 76%, Cs 21%", "motion": "turns CuBr₄ groups"}, {"frequency_cm-1": 55, "symmetry": "B2g", "relative_intensity": null, "raman_active": true, "kinetic_energy": "Br 78%", "motion": "shifts CuBr₄ groups"}, {"frequency_cm-1": 56, "symmetry": "B1g", "relative_intensity": null, "raman_active": true, "kinetic_energy": "Br 50%, Cs 48%"}, {"frequency_cm-1": 56, "symmetry": "B3u (∥ a)", "relative_intensity": 2, "raman_active": false, "kinetic_energy": "Cs 44%, Br 35%, Cu 21%"}, {"frequency_cm-1": 58, "symmetry": "B3u (∥ a)", "relative_intensity": 1, "raman_active": false, "kinetic_energy": "Cs 52%, Br 42%"}, {"frequency_cm-1": 61, "symmetry": "B2g", "relative_intensity": null, "raman_active": true, "kinetic_energy": "Cs 44%, Br 38%, Cu 18%"}, {"frequency_cm-1": 63, "symmetry": "B1u (∥ c)", "relative_intensity": 11, "raman_active": false, "kinetic_energy": "Br 53%, Cs 47%"}, {"frequency_cm-1": 65, "symmetry": "Ag", "relative_intensity": null, "raman_active": true, "kinetic_energy": "Br 66%, Cs 23%"}, {"frequency_cm-1": 66, "symmetry": "B2g", "relative_intensity": null, "raman_active": true, "kinetic_energy": "Cs 75%, Br 21%"}, {"frequency_cm-1": 70, "symmetry": "B1u (∥ c)", "relative_intensity": 6, "raman_active": false, "kinetic_energy": "Br 80%, Cs 19%"}, {"frequency_cm-1": 71, "symmetry": "B3u (∥ a)", "relative_intensity": 2, "raman_active": false, "kinetic_energy": "Br 75%, Cs 24%", "motion": "turns CuBr₄ groups"}, {"frequency_cm-1": 71, "symmetry": "B1u (∥ c)", "relative_intensity": 0, "raman_active": false, "kinetic_energy": "Br 40%, Cs 39%, Cu 21%"}, {"frequency_cm-1": 73, "symmetry": "Ag", "relative_intensity": null, "raman_active": true, "kinetic_energy": "Cs 49%, Br 27%, Cu 24%"}, {"frequency_cm-1": 73, "symmetry": "B3u (∥ a)", "relative_intensity": 3, "raman_active": false, "kinetic_energy": "Br 51%, Cs 29%, Cu 20%", "motion": "bends CuBr₄ groups"}, {"frequency_cm-1": 75, "symmetry": "B2g", "relative_intensity": null, "raman_active": true, "kinetic_energy": "Br 55%, Cs 43%"}, {"frequency_cm-1": 77, "symmetry": "B3u (∥ a)", "relative_intensity": 8, "raman_active": false, "kinetic_energy": "Br 46%, Cs 42%"}, {"frequency_cm-1": 80, "symmetry": "B1u (∥ c)", "relative_intensity": 16, "raman_active": false, "kinetic_energy": "Br 53%, Cs 40%"}, {"frequency_cm-1": 82, "symmetry": "B2u (∥ b)", "relative_intensity": 0, "raman_active": false, "kinetic_energy": "Br 93%", "motion": "bends CuBr₄ groups"}, {"frequency_cm-1": 82, "symmetry": "B1g", "relative_intensity": null, "raman_active": true, "kinetic_energy": "Br 89%", "motion": "bends CuBr₄ groups"}, {"frequency_cm-1": 83, "symmetry": "B2g", "relative_intensity": null, "raman_active": true, "kinetic_energy": "Br 75%", "motion": "bends CuBr₄ groups"}, {"frequency_cm-1": 84, "symmetry": "Au", "relative_intensity": null, "raman_active": false, "kinetic_energy": "Br 93%", "motion": "bends CuBr₄ groups"}, {"frequency_cm-1": 85, "symmetry": "Ag", "relative_intensity": null, "raman_active": true, "kinetic_energy": "Br 66%, Cu 17%, Cs 17%", "motion": "bends CuBr₄ groups"}, {"frequency_cm-1": 85, "symmetry": "B3g", "relative_intensity": null, "raman_active": true, "kinetic_energy": "Br 84%", "motion": "bends CuBr₄ groups"}, {"frequency_cm-1": 86, "symmetry": "Ag", "relative_intensity": null, "raman_active": true, "kinetic_energy": "Br 62%, Cs 32%"}, {"frequency_cm-1": 86, "symmetry": "Au", "relative_intensity": null, "raman_active": false, "kinetic_energy": "Br 84%", "motion": "bends CuBr₄ groups"}, {"frequency_cm-1": 87, "symmetry": "B2u (∥ b)", "relative_intensity": 4, "raman_active": false, "kinetic_energy": "Br 87%", "motion": "bends CuBr₄ groups"}, {"frequency_cm-1": 87, "symmetry": "B1g", "relative_intensity": null, "raman_active": true, "kinetic_energy": "Br 92%", "motion": "bends CuBr₄ groups"}, {"frequency_cm-1": 88, "symmetry": "B1u (∥ c)", "relative_intensity": 6, "raman_active": false, "kinetic_energy": "Br 53%, Cu 30%, Cs 18%", "motion": "bends CuBr₄ groups"}, {"frequency_cm-1": 88, "symmetry": "B3g", "relative_intensity": null, "raman_active": true, "kinetic_energy": "Br 95%", "motion": "bends CuBr₄ groups"}, {"frequency_cm-1": 90, "symmetry": "B3u (∥ a)", "relative_intensity": 11, "raman_active": false, "kinetic_energy": "Br 66%, Cu 18%, Cs 17%", "motion": "bends CuBr₄ groups"}, {"frequency_cm-1": 92, "symmetry": "B2g", "relative_intensity": null, "raman_active": true, "kinetic_energy": "Br 47%, Cs 35%, Cu 18%", "motion": "bends CuBr₄ groups"}, {"frequency_cm-1": 96, "symmetry": "B2g", "relative_intensity": null, "raman_active": true, "kinetic_energy": "Br 80%", "motion": "bends CuBr₄ groups"}, {"frequency_cm-1": 97, "symmetry": "B3u (∥ a)", "relative_intensity": 12, "raman_active": false, "kinetic_energy": "Br 72%, Cs 20%", "motion": "bends CuBr₄ groups"}, {"frequency_cm-1": 97, "symmetry": "Ag", "relative_intensity": null, "raman_active": true, "kinetic_energy": "Br 78%", "motion": "bends CuBr₄ groups"}, {"frequency_cm-1": 99, "symmetry": "B1u (∥ c)", "relative_intensity": 0, "raman_active": false, "kinetic_energy": "Br 74%, Cs 18%", "motion": "bends CuBr₄ groups"}, {"frequency_cm-1": 164, "symmetry": "Ag", "relative_intensity": null, "raman_active": true, "kinetic_energy": "Br 75%, Cu 24%", "motion": "stretches Cu–Br antisymmetrically"}, {"frequency_cm-1": 167, "symmetry": "B2g", "relative_intensity": null, "raman_active": true, "kinetic_energy": "Br 78%, Cu 22%", "motion": "stretches Cu–Br"}, {"frequency_cm-1": 167, "symmetry": "B3u (∥ a)", "relative_intensity": 9, "raman_active": false, "kinetic_energy": "Br 81%, Cu 18%", "motion": "stretches Cu–Br"}, {"frequency_cm-1": 168, "symmetry": "B1u (∥ c)", "relative_intensity": 8, "raman_active": false, "kinetic_energy": "Br 78%, Cu 21%", "motion": "stretches Cu–Br"}, {"frequency_cm-1": 188, "symmetry": "Ag", "relative_intensity": null, "raman_active": true, "kinetic_energy": "Br 88%", "motion": "stretches Cu–Br"}, {"frequency_cm-1": 189, "symmetry": "B1u (∥ c)", "relative_intensity": 8, "raman_active": false, "kinetic_energy": "Br 84%, Cu 15%", "motion": "stretches Cu–Br"}, {"frequency_cm-1": 189, "symmetry": "B2g", "relative_intensity": null, "raman_active": true, "kinetic_energy": "Br 84%, Cu 16%", "motion": "stretches Cu–Br"}, {"frequency_cm-1": 190, "symmetry": "B3u (∥ a)", "relative_intensity": 6, "raman_active": false, "kinetic_energy": "Br 82%, Cu 17%", "motion": "stretches Cu–Br"}, {"frequency_cm-1": 223, "symmetry": "Ag", "relative_intensity": null, "raman_active": true, "kinetic_energy": "Cu 68%, Br 32%", "motion": "stretches Cu–Br antisymmetrically"}, {"frequency_cm-1": 223, "symmetry": "B2g", "relative_intensity": null, "raman_active": true, "kinetic_energy": "Cu 67%, Br 32%", "motion": "stretches Cu–Br antisymmetrically"}, {"frequency_cm-1": 225, "symmetry": "B1u (∥ c)", "relative_intensity": 24, "raman_active": false, "kinetic_energy": "Cu 68%, Br 32%", "motion": "stretches Cu–Br antisymmetrically"}, {"frequency_cm-1": 227, "symmetry": "B3u (∥ a)", "relative_intensity": 40, "raman_active": false, "kinetic_energy": "Cu 67%, Br 33%", "motion": "stretches Cu–Br antisymmetrically"}, {"frequency_cm-1": 234, "symmetry": "B1g", "relative_intensity": null, "raman_active": true, "kinetic_energy": "Cu 69%, Br 31%", "motion": "stretches Cu–Br antisymmetrically"}, {"frequency_cm-1": 235, "symmetry": "Au", "relative_intensity": null, "raman_active": false, "kinetic_energy": "Cu 70%, Br 30%", "motion": "stretches Cu–Br antisymmetrically"}, {"frequency_cm-1": 236, "symmetry": "B3g", "relative_intensity": null, "raman_active": true, "kinetic_energy": "Cu 69%, Br 31%", "motion": "stretches Cu–Br antisymmetrically"}, {"frequency_cm-1": 236, "symmetry": "B2u (∥ b)", "relative_intensity": 100, "raman_active": false, "kinetic_energy": "Cu 69%, Br 31%", "motion": "stretches Cu–Br antisymmetrically"}]}, "structure": {"cell": {"a": 10.092, "b": 7.846, "c": 12.761}, "sites": [["Cs", "4c", 0.0069, 0.25, 0.1658], ["Cs", "4c", 0.1267, 0.25, 0.6077], ["Cu", "4c", 0.2299, 0.25, 0.9197], ["Br", "4c", -0.0023, 0.25, 0.8799], ["Br", "4c", 0.3474, 0.25, 0.0816], ["Br", "8d", 0.203, 0.0183, 0.3554]], "relaxed_in": "r²SCAN+rVV10", "starting_structure": "a measured one from the Crystallography Open Database"}, "ground_state": {"method": "r²SCAN+rVV10", "program": "dft", "energy_above_hull_meV_per_atom": 11, "magnetic_order": "antiferromagnetic"}, "notes_on_the_results": {"notes": ["The Born charges, as means over directions and each element's atoms, are 1.34 for Cs, 1.46 for Cu and −1.03 for Br. A line's dipole needn't follow from the mean Born charges, since their principal values run from 1.07 to 1.75 for Cu and from −2.01 to −0.41 for Br.", "The lowest vibration at Γ, at 19 cm⁻¹, is too near zero to tell whether the crystal would distort."]}, "run_times": {"this_property": ["r²SCAN+rVV10 finite-difference Γ-point phonons with their ground state (56 atoms, 24 k-points, spin-polarised): 18 h on 16 vCPUs (Intel Xeon).", "r²SCAN+rVV10 single point with Berry-phase polarisation, 43 runs (56 atoms, 36 k-points, spin-polarised): 1.9 to 8.2 min each on 16 vCPUs, summing to 3.4 h.", "HSE06 single point (56 atoms, 8 k-points, spin-polarised): 12 min on 16 vCPUs (Intel Xeon).", "HSE06 DFPT permittivity and Born charges with their ground state (56 atoms, 8 k-points, further k-points of its own for the field's response, spin-polarised): 48 min on 32 vCPUs (AMD EPYC).", "Together these used 378 vCPU-hours."]}}